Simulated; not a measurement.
{"formula": "TiNi2Pd6", "space_group": "C2/m", "property": "magnetic ground state among collinear orders", "method": {"name": "r²SCAN", "program": "dft", "known_error": "On metals of V to Ni other than oxides and halides in our tests, it told rightly whether a magnet has a net moment or is an antiferromagnet in 82 of 96, made strong magnets' net moments 14% too large on average, and gave moments to 13 of 22 that have no magnetic order. Its competing phases and elements may have used any of our builds. Put on one zero, their energies agreed within 0.13 meV per atom in nine of ten, but about one magnetic run in fifty ended in another state."}, "notes": ["The moments are spins alone, and a site's is that within a sphere whose radius is about 0.4 of its atom's shortest bond.", "A label such as Pd1 counts that element's sites, in the structure's order.", "Moments that are too large can reverse the polarisation's sign, as they do in iron.", "In our tests r²SCAN made most magnetic metals' net moments too large, a few by over half. A weak moment can be several times too large, and even a large one may not be real."], "caution": "Some of these results are doubtful; see the notes after them.", "values": {"magnetic_order": "ferromagnetic", "kind_of_order_is_decided_in_this_method": false, "net_moment_μB_per_formula_unit": 1.83, "magnetisation_T": 0.17, "site_moments_μB": {"Ti": -0.16, "Ni": 0.8, "Pd1": 0.13, "Pd2": 0.12, "Pd3": 0.05}, "spin_polarisation_at_fermi_level_percent": -60, "list_of_orders": [{"order": "spins opposed in none of the Ni–Ni pairs at 3.89 Å, all at 3.92 Å and 1/4 at 4.65 Å", "energy_meV_per_magnetic_atom": -0.1}, {"order": "parallel spins", "energy_meV_per_magnetic_atom": 0}, {"order": "spins opposed in none of the Ni–Ni pairs at 3.89 Å, none at 3.92 Å and 1/4 at 4.65 Å", "energy_meV_per_magnetic_atom": 17.1}, {"order": "spins opposed in half of the Ni–Ni pairs at 3.89 Å, none at 3.92 Å and 1/4 at 4.65 Å", "energy_meV_per_magnetic_atom": 22}, {"order": "spins opposed in all of the Ni–Ni pairs at 3.89 Å, all at 3.92 Å and half at 4.65 Å", "energy_meV_per_magnetic_atom": 25}]}, "structure": {"cell": {"a": 8.444, "b": 3.888, "c": 8.016, "beta": 106.43}, "sites": [["Ti", "2a", 0, 0, 0], ["Ni", "4i", 0.332, 0, 0.774], ["Pd", "4i", 0.0024, 0, 0.3199], ["Pd", "4i", 0.3335, 0, 0.4443], ["Pd", "4i", 0.3349, 0, 0.1057]], "relaxed_in": "r²SCAN", "starting_structure": "a calculated one from the Alexandria database"}, "ground_state": {"method": "r²SCAN", "program": "dft", "energy_above_hull_meV_per_atom": 83}, "notes_on_the_results": {"notes": ["By their coarse meshes of k-points, the list's energies can be several meV off.", "The polarisation is averaged over about 0.1 eV, and is negative since it favours the minority spin.", "The magnetic order is undecided, since the lowest states are too close to rank with confidence. One of them has opposed spins and no net moment, and the values are for another.", "This is the lowest state found from 14 collinear starts. The list's distances and energies, per Ni, are from rougher runs with fewer k-points, on the structure relaxed from parallel spins. With the two compared states relaxed and with the full k-points, the best other state lies 2.1 meV per Ni higher. The list leaves out further states, from +24 up."]}}